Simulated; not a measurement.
{"formula": "GaSb", "space_group": "F-43m", "property": "the elastic constants, and the bulk, shear and Young's moduli", "method": {"name": "small strains, starting from the crystal as relaxed in r²SCAN+rVV10", "program": "our DFT code", "run_in": "r²SCAN+rVV10", "as_run": ["Our DFT code strained the relaxed crystal, in r²SCAN+rVV10."], "in_general": "The cell is strained slightly along each independent direction, its atoms are relaxed, and the elastic constants are read from the stresses, in the ground state's own method and magnetic order. The moduli are Hill's means for a dense polycrystal at 0 K. They say how a perfect crystal gives at first, and nothing of when it yields or breaks. Our DFT code, VASP or ABINIT gives the forces and stresses, and our own scripts fit the constants to them. Outside our DFT code they also relax the atoms, and they correct VASP's stress for its cutoff."}, "notes": ["Our DFT code strained the relaxed crystal, in r²SCAN+rVV10."], "structure": {"cell": {"a": 6.104}, "sites": [["Ga", "4a", 0, 0, 0], ["Sb", "4c", 0.25, 0.25, 0.25]], "relaxed_in": "r²SCAN+rVV10", "starting_structure": "a calculated one from the Materials Project"}, "values": {"bulk_modulus_in_GPa": 56, "shear_modulus_in_GPa": 35, "Young's_modulus_in_GPa": 87}, "notes_on_the_results": {"notes": ["Elastic constants in GPa (atoms relaxed under strains of about 1%): C₁₁ = 88.6, C₁₂ = 39.6, C₄₄ = 44.2.", "A polycrystal, by Hill's mean: bulk modulus 55.9 GPa, shear modulus 34.9 GPa, Young's modulus 86.7 GPa, Poisson's ratio 0.24."]}, "run_times": {"this_calculation": ["Our DFT code, r²SCAN+rVV10 relaxation in a fixed cell for the elastic constants, 2 runs (2 atoms, 1,024 k-points, 3 steps): 47 s to 1.7 min each on 4 vCPUs (Intel Xeon)."]}}